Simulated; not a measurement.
{"material": "amorphous SiO₂/largely crystalline HfO₂ with an oxide layer of 75% Al and 25% La", "family": "dipole layers between amorphous silica and largely crystalline hafnia", "design": {"dopant": "Al", "codopant": "La", "share": 25}, "added_cations_1e14_per_cm2": {"Al": 5.44, "La": 1.81}, "method": "Learned potentials made this structure. NEP89 quenched the two films, and PET-MAD relaxed them, and then, with every mass set to 25 u, melted the middle of the stack at 5000 K, held it at 3200 K for 4.5 ps, cooled it to 1400 K in 9 ps and then to 100 K, and relaxed it. r²SCAN in our DFT code at 500 eV (PAW, Γ point, dipole correction) then relaxed it for up to 12 steps, towards 0.12 eV/Å. Atoms tagged 0 stayed where the potentials put them, and those tagged 2 moved as one body. The undoped stacks' and crystalline oxides' values were calculated beforehand in our DFT code, with the same PAW files. A threshold shift is the vacuum step of a blank, which is the same stack with a layer of HfO₂, less this stack's.", "check_against_measurements": {"summary": "This method missed its check against measured shifts twice. At first, against the stack with no layer, only three of La, Al, Y, Mg and Sc had the right sign, where four were asked. The blank was brought in after that, and Ti, Ta, Sr and three lanthanides were tried, the last with Y standing in for them in the melt. Differences between layers were then 0.32 V off (root mean square), where 0.25 was allowed and predicting no change gives 0.44. Against the blank, ten of the 11 shifts were too negative, and two of the three measured as positive weren't reproduced. The most negative shift was about twice the largest reported for it, and for the four new elements with negative measured shifts, differences were no better than predicting none. So the check supports a large change's direction, and not its size. Most measured doses are unknown, and two values are inferred from abstracts. The other elements, and the gap, thickness and energy, are unchecked.", "properties": {"threshold shift": {"bar": "missed, with differences between layers 0.32 V off, where 0.25 was allowed and predicting no change gives 0.44, and two of three measured positive shifts not reproduced", "least_change_taken_as_resolved": "0.75 V"}}}, "limits": "There is no silicon channel, gate metal or fixed charge, and the layer was put at the interface by hand. The potentials have no explicit long-range electrostatics. PET-MAD's energies favour large dipoles more than r²SCAN's do, so it probably exaggerates differences between layers. The slab's free faces can set its gap. The melt's height is fixed by an assumed volume for each oxide, which the added thickness mostly repeats.", "zero_of_the_shifts": "The blank only adds HfO₂ to HfO₂, which should shift nothing, yet its vacuum step lies 0.26 ± 0.05 V from that of the stack with no layer, for an unknown cause. So the zero of these shifts is unsure by about that much, and those from the blank were mostly more negative than the measured ones. This layer's mean shift is negative from the blank and positive from the stack with no layer, so the calculation doesn't show which way it moves a threshold.", "cells": 126, "threshold_shift_V": {"mean": -0.22, "standard_error": 0.081}, "added_thickness_angstrom": {"mean": 2.206, "standard_error": 0.024}, "slab_gap_r2SCAN_plus_HSE06_opening_eV": {"mean": 4.994, "standard_error": 0.044}, "energy_per_cation_from_crystalline_oxide_eV": {"mean": 0.11, "standard_error": 0.032}, "single_cells_shifts_V": [0.13, -1.31, -1.3, 0.1, -0.7, 0.68, -0.21, 0.29, -0.36, -1.02, -0.46, 0.15, -0.04, -1.39, 1.06, -0.49, -0.82, 1.15, 0.1, 0.15, -1.9, -0.51, 0.34, -0.15, 2.29, -0.45, -1.52, -2.1, -0.3, -0.02, 0.83, -0.7, -0.76, 0.55, -0.02, -0.97, -0.15, -0.96, 0.11, -0.62, -0.21, 0.68, -0.1, -0.39, -2.06, 0.58, 0.08, 0.74, -0.44, -0.7, 0.35, 2.24, -0.46, -0.03, 0.94, -1.56, -0.92, 0.48, -0.67, -0.53, -0.22, 1.12, 0.71, 0.28, 0.65, -0.0, -0.14, 0.14, -0.46, -0.65, 1.12, 1.24, -0.15, 0.42, -0.55, -1.15, -1.02, -2.59, 0.18, -0.39, -1.23, 0.18, -0.91, -0.29, -1.48, -1.6, 0.87, -0.05, -2.02, 1.73, -1.13, 0.54, -0.91, 1.22, -0.69, -0.22, -0.41, -1.57, -2.44, -1.05, -0.17, -0.03, 0.4, 0.49, -0.09, 0.37, -0.04, -1.5, 0.08, -1.14, 0.16, 0.12, 0.08, 0.26, 0.7, -1.15, -0.34, -0.22, -0.03, 0.85, 1.35, 0.29, -0.21, -1.82, -1.12, 1.21], "report": "Means over 126 cells, each ± its standard error. Learned potentials melted, quenched and relaxed them, and r²SCAN relaxed their middles further.\nLeft out: 2 because the gap was under 0.2 eV.\nThreshold shift from the blank: −0.22 ± 0.08 V. Single cells scatter by 0.90 V, with quartiles of −0.75, −0.15 and +0.29 V.\nThat is a dipole of −0.08 ± 0.03 D for each added cation, counted positive where the hafnia's side is positive.\nFrom the stack with no layer, the shift would be +0.05 ± 0.08 V. The check against measurements didn't settle which zero is better. Of its oxygens, 38% also bind Si and 57% Hf. Its depths have a standard deviation of 1.8 Å.\nLa: effective coordination number 4.9, with La–O bonds of 2.41 Å. Of its oxygens, 44% also bind Si and 55% Hf. Its depths have a standard deviation of 1.6 Å.\nAgainst the stack with no layer, Si–O–Si bridges change by −2.0 ± 0.2 a cell, and oxygens on just one Si by +4.1 ± 0.4. Against the blank, whose HfO₂ itself opens about two bridges, they change by +0.0 ± 0.2 and +0.0 ± 0.4.\nThickness added to the stack with no layer: +2.21 ± 0.02 Å. The melt was held 2.20 Å taller, by an assumed 30.2 Å³ for each added cation with its oxygen, so this thickness mostly repeats an input.\nGap of the whole slab: 4.99 ± 0.04 eV, against 5.09 in the blank. It is r²SCAN's mean of 3.97 eV, plus the 1.03 eV that HSE06 adds in 4 of the cells.\nIn r²SCAN the highest filled state lies 95% on O, with 33% in the two unmelted outer layers. In r²SCAN the lowest empty state lies 44% on Hf, 40% on O, 12% on La, with 59% in the two unmelted outer layers. A state's shares are as our DFT code divides it among the atoms, and another division would give other shares.\nEnergy to take in a cation from Al₂O₃ (space group 167, relaxed in r²SCAN in VASP) and La₂O₃ (space group 164, relaxed in r²SCAN in VASP): +0.11 ± 0.03 eV. It includes what the fast quench leaves in the glass.\nr²SCAN's root mean square force on the melted atoms was 0.18 eV/Å before it relaxed them. The largest force left in a cell has a median of 0.10 eV/Å, and is at most 1.16.", "run_times": ["melt and quench of 2 cells with the learned potential PET-MAD, 64 runs (164 atoms): 3,128 to 5,920 s each on 4 vCPUs (AMD EPYC).", "r²SCAN relaxation in our DFT code, 128 runs (164 atoms): 128 to 1,549 s each on 16 vCPUs (AMD EPYC, Intel Xeon).", "HSE06 single point in our DFT code, 4 runs (164 atoms): 584 to 747 s each on 16 vCPUs (Intel Xeon)."]}